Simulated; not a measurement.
{"material": "amorphous SiO₂/largely crystalline HfO₂ with an oxide layer of 50% W and 50% Zr, at 10.9×10¹⁴ cations/cm²", "family": "thinner and thicker dipole layers between amorphous silica and largely crystalline hafnia", "design": {"dopant": "Zr", "codopant": "W", "share": 50, "cations": 12}, "added_cations_1e14_per_cm2": {"W": 5.44, "Zr": 5.44}, "method": "Learned potentials made this structure. NEP89 quenched the two films, and PET-MAD relaxed them, and then, with every mass set to 25 u, melted the middle of the stack at 5000 K, held it at 3200 K for 4.5 ps, cooled it to 1400 K in 9 ps and then to 100 K, and relaxed it. r²SCAN at 500 eV (PAW, Γ point, dipole correction) then relaxed it for up to 12 steps, towards 0.12 eV/Å. Atoms tagged 0 stayed where the potentials put them, and those tagged 2 moved as one body. The undoped stacks' and crystalline oxides' values were calculated beforehand in the DFT code, with the same PAW files. A threshold shift is the vacuum step of a blank, which is the same stack with a layer of HfO₂, less this stack's. The blank's layer has as many cations as this one. What HSE06 adds to the blank is taken from a blank with eight. No cell was tested for whether bonds still join the silica to the hafnia.", "check_against_measurements": "At this dose the method failed its check. With La, Al and Y, mean shifts from the blank were 0.37 V off, where predicting no shift gives 0.29, though the three came out in the measured order. From the stack with no layer, which wasn't the check's zero, they were 0.20 V off. The measured values were interpolated or scaled from other doses, and the other elements and quantities are unchecked at this one. No measured shift was compared for W. No measured shift was compared for Zr.", "limits": "There is no silicon channel, gate metal or fixed charge, and the layer was put at the interface by hand. The potentials have no explicit long-range electrostatics. PET-MAD's energies favour large dipoles more than r²SCAN's do, so it probably exaggerates differences between layers. The slab's free faces can set its gap. The melt's height is fixed by an assumed volume for each oxide, which the added thickness mostly repeats.", "note": "This is one small glass. Its step scatters from glass to glass by 0.6 to 1.2 V, depending on the layer, so only the mean of many is a prediction. A state's shares are as the DFT code divides it among the atoms, and another division would give other shares.", "zero_of_the_shifts": "The blank only adds HfO₂ to HfO₂, which should shift nothing, yet its vacuum step lies 0.41 ± 0.05 V from that of the stack with no layer, for an unknown cause. So the zero of these shifts is unsure by about that much, and those from the blank were mostly more negative than the measured ones. This layer's mean shift is negative from the blank and positive from the stack with no layer, so the calculation doesn't show which way it moves a threshold.", "threshold_shift_of_all_cells_V": {"mean": -0.16, "standard_error": 0.068, "cells": 128, "mean_from_the_stack_with_no_layer": 0.25}, "r2SCAN": {"vacuum_step_hafnia_less_silica_eV": -1.21, "slab_gap_eV": 2.664, "highest_filled_state_shares": {"Si": 0.0, "O": 0.94, "Hf": 0.05, "Zr": 0.0, "W": 0.0}, "lowest_empty_state_shares": {"Si": 0.0, "O": 0.41, "Hf": 0.03, "Zr": 0.03, "W": 0.52}, "threshold_shift_V": 0.568, "largest_force_left_eV_per_angstrom": 0.117, "dopants": {"W": {"effective_coordination_number": 4.42, "oxygen_bond_angstrom": 1.827, "share_of_its_oxygens_on_Si": 0.15, "share_of_its_oxygens_on_Hf": 0.33}, "Zr": {"effective_coordination_number": 5.36, "oxygen_bond_angstrom": 2.087, "share_of_its_oxygens_on_Si": 0.16, "share_of_its_oxygens_on_Hf": 0.48}}, "Si_O_Si_bridges": 43, "oxygens_on_one_Si": 10, "O_O_bonds": 0}, "structure_from_the_learned_potentials": {"cell_angstrom": [10.5, 10.5, 32.0], "elements": "Si Si O O Si O Si O Si Si O O O O O O Si O O Si O O Si O O O O O Si O O O O Si O O Si Si O O Si O Si Si O O Si Si O O O O O O Si O O O O O O O Si O O Si O Si Si O O Si O O O O O O Hf O Hf O O O Hf O O O O O O O Hf O O Hf O O O Hf O Hf Hf Hf Hf O Hf O Hf Hf O Hf O O O O O Hf O O Hf Hf O O Hf Hf O O O O O O O O O Hf Hf O O O Hf O Hf Hf O Zr Zr O Zr O Zr O O O O O O Zr O W O Zr O O W O O O O O O W W O O O O O O O O O W W O O", "tags": "010100001110000111011110010011111110011000011100010101100011100111101110222111122111211111221222111121221221211221212112212121111211122211211112111111111111111111111111111111111111111111", "positions_angstrom": [[4.026, 0.804, 6.13], [8.095, 4.569, 11.025], [7.85, 9.579, 5.284], [8.025, 5.758, 9.895], [6.425, 9.243, 6.042], [7.815, 1.216, 8.498], [9.622, 6.257, 5.96], [5.628, 2.714, 8.778], [5.006, 7.739, 11.149], [2.599, 2.676, 10.721], [10.396, 4.426, 9.679], [0.784, 2.546, 5.439], [5.471, 4.987, 5.491], [0.204, 5.222, 5.259], [9.85, 6.064, 7.578], [6.012, 7.538, 9.87], [6.87, 2.037, 9.569], [1.776, 9.92, 9.493], [6.724, 6.075, 7.552], [6.63, 6.199, 9.176], [1.19, 3.069, 11.441], [3.483, 3.901, 10.161], [0.4, 4.447, 11.23], [9.876, 7.841, 5.612], [8.093, 5.905, 5.45], [5.194, 9.296, 11.603], [2.8, 4.302, 5.379], [1.184, 4.244, 7.452], [6.298, 5.795, 13.254], [6.127, 1.066, 10.623], [1.593, 6.315, 9.045], [2.255, 1.907, 9.35], [7.658, 4.873, 16.504], [4.662, 3.988, 9.062], [5.572, 5.116, 9.703], [3.598, 0.368, 7.664], [8.024, 10.09, 8.408], [1.955, 6.812, 10.556], [5.348, 6.845, 12.464], [4.524, 2.376, 5.974], [1.084, 0.961, 5.743], [5.212, 10.276, 5.658], [9.383, 9.387, 5.854], [8.669, 9.441, 11.319], [7.831, 2.348, 13.509], [3.371, 1.934, 11.894], [1.238, 4.073, 5.84], [2.177, 0.593, 8.452], [4.113, 4.438, 7.631], [9.208, 3.598, 18.399], [6.049, 7.687, 5.643], [3.48, 7.334, 10.716], [2.629, 0.649, 5.262], [8.106, 9.353, 9.821], [1.062, 5.99, 16.54], [6.734, 9.429, 7.644], [9.28, 9.691, 7.459], [1.032, 0.646, 7.33], [7.794, 3.136, 10.316], [1.483, 5.604, 11.545], [10.108, 10.186, 11.17], [10.432, 10.447, 5.161], [4.257, 4.004, 6.074], [7.644, 10.33, 12.245], [6.981, 4.85, 12.136], [1.117, 9.585, 10.94], [9.112, 2.628, 15.782], [0.467, 5.274, 8.472], [6.033, 0.148, 11.954], [8.642, 7.965, 12.02], [2.034, 10.052, 12.164], [6.55, 6.152, 5.957], [5.558, 9.703, 26.027], [8.023, 8.284, 24.684], [3.008, 9.827, 26.14], [1.408, 9.938, 22.504], [6.702, 6.388, 22.602], [0.276, 1.184, 24.113], [5.633, 1.242, 21.962], [0.031, 9.855, 26.183], [9.859, 1.28, 25.83], [8.659, 8.293, 15.792], [0.252, 8.143, 24.085], [3.518, 2.494, 14.798], [9.626, 4.618, 25.697], [0.376, 9.659, 20.318], [6.675, 3.101, 21.779], [4.133, 6.419, 21.825], [9.584, 1.4, 20.078], [0.334, 4.659, 24.117], [3.119, 6.484, 26.068], [8.047, 4.432, 24.513], [8.146, 2.821, 20.315], [0.623, 2.943, 25.977], [8.492, 6.31, 26.158], [6.779, 9.888, 24.457], [1.657, 4.822, 15.54], [5.977, 6.512, 17.634], [9.388, 6.415, 22.44], [5.321, 4.9, 18.642], [5.587, 1.228, 24.221], [4.774, 8.468, 21.927], [4.262, 8.166, 25.578], [1.952, 2.939, 24.451], [0.136, 1.087, 21.914], [2.775, 8.194, 24.164], [1.664, 9.89, 24.534], [2.828, 8.278, 20.956], [4.314, 0.98, 25.831], [2.59, 3.057, 20.834], [9.434, 2.853, 22.071], [9.685, 7.959, 25.735], [0.432, 6.37, 26.039], [5.325, 8.22, 23.888], [2.853, 4.732, 24.224], [5.479, 4.77, 24.068], [5.84, 1.67, 26.839], [7.891, 6.53, 20.996], [1.448, 6.359, 22.352], [8.71, 2.89, 26.539], [6.988, 6.258, 24.641], [10.404, 4.656, 22.123], [8.098, 0.8, 25.109], [1.453, 2.968, 22.453], [4.382, 4.867, 25.732], [8.613, 10.148, 20.198], [3.798, 4.478, 19.99], [6.36, 9.901, 22.486], [4.174, 2.818, 22.024], [3.539, 2.944, 25.902], [1.535, 7.454, 15.962], [2.109, 2.469, 17.272], [8.969, 4.8, 20.592], [5.611, 6.696, 26.015], [2.792, 1.076, 24.31], [1.746, 6.394, 24.47], [10.199, 5.411, 18.931], [9.189, 10.331, 22.213], [6.071, 4.223, 26.519], [4.119, 10.433, 21.383], [2.36, 9.98, 20.046], [9.983, 6.013, 16.868], [0.125, 8.164, 21.836], [6.9, 2.737, 25.599], [3.99, 6.868, 18.942], [7.903, 6.859, 17.021], [6.034, 2.655, 14.135], [0.523, 6.962, 20.075], [5.31, 4.729, 22.025], [1.139, 4.482, 20.394], [9.239, 1.099, 14.227], [8.461, 6.53, 18.874], [9.462, 4.55, 11.937], [7.392, 6.703, 14.12], [6.41, 2.544, 16.076], [7.606, 0.136, 15.301], [7.018, 0.962, 20.449], [2.527, 6.313, 20.406], [6.674, 3.388, 18.67], [5.243, 8.255, 18.534], [6.022, 8.164, 20.235], [2.443, 1.003, 13.41], [10.075, 0.211, 16.18], [5.551, 4.658, 14.134], [2.852, 3.504, 16.136], [6.274, 5.397, 20.323], [0.648, 1.591, 13.802], [4.231, 9.668, 18.893], [1.832, 1.378, 20.304], [2.589, 10.162, 15.104], [4.208, 4.247, 16.987], [2.473, 8.973, 16.402], [8.989, 7.857, 13.902], [6.621, 8.849, 17.505], [0.937, 7.993, 10.957], [8.9, 9.222, 18.352], [9.702, 9.527, 13.81], [10.292, 6.78, 14.026], [1.906, 9.644, 17.935], [1.624, 5.609, 18.016], [5.382, 0.913, 13.222], [8.732, 8.294, 20.97], [8.518, 10.226, 16.834], [7.932, 3.157, 17.003], [4.092, 8.383, 16.653], [8.017, 1.196, 17.78]]}, "structure_after_r2SCAN": {"cell_angstrom": [10.5, 10.5, 32.0], "elements": "Si Si O O Si O Si O Si Si O O O O O O Si O O Si O O Si O O O O O Si O O O O Si O O Si Si O O Si O Si Si O O Si Si O O O O O O Si O O O O O O O Si O O Si O Si Si O O Si O O O O O O Hf O Hf O O O Hf O O O O O O O Hf O O Hf O O O Hf O Hf Hf Hf Hf O Hf O Hf Hf O Hf O O O O O Hf O O Hf Hf O O Hf Hf O O O O O O O O O Hf Hf O O O Hf O Hf Hf O Zr Zr O Zr O Zr O O O O O O Zr O W O Zr O O W O O O O O O W W O O O O O O O O O W W O O", "tags": "010100001110000111011110010011111110011000011100010101100011100111101110222111122111211111221222111121221221211221212112212121111211122211211112111111111111111111111111111111111111111111", "positions_angstrom": [[4.026, 0.804, 6.13], [8.097, 4.502, 11.019], [7.85, 9.579, 5.284], [8.003, 5.715, 9.921], [6.425, 9.243, 6.042], [7.815, 1.216, 8.498], [9.622, 6.257, 5.96], [5.628, 2.714, 8.778], [5.029, 7.674, 11.181], [2.586, 2.636, 10.714], [10.399, 4.426, 9.682], [0.784, 2.546, 5.439], [5.471, 4.987, 5.491], [0.204, 5.222, 5.259], [9.85, 6.064, 7.578], [6.032, 7.523, 9.893], [6.86, 2.01, 9.564], [1.82, 9.946, 9.536], [6.724, 6.075, 7.552], [6.628, 6.183, 9.177], [1.195, 3.05, 11.448], [3.501, 3.862, 10.193], [0.403, 4.424, 11.232], [9.876, 7.841, 5.612], [8.093, 5.905, 5.45], [5.186, 9.235, 11.653], [2.8, 4.302, 5.379], [1.184, 4.244, 7.452], [6.366, 5.685, 13.252], [6.15, 1.001, 10.611], [1.622, 6.283, 9.044], [2.221, 1.938, 9.31], [7.995, 4.673, 16.626], [4.65, 3.978, 9.066], [5.55, 5.119, 9.701], [3.598, 0.368, 7.664], [8.024, 10.09, 8.408], [1.974, 6.775, 10.557], [5.404, 6.74, 12.466], [4.524, 2.376, 5.974], [1.084, 0.961, 5.743], [5.212, 10.276, 5.658], [9.383, 9.387, 5.854], [8.727, 9.382, 11.315], [8.058, 2.171, 13.589], [3.361, 1.811, 11.831], [1.238, 4.073, 5.84], [2.177, 0.593, 8.452], [4.113, 4.438, 7.631], [9.498, 3.294, 18.496], [6.049, 7.687, 5.643], [3.503, 7.276, 10.755], [2.629, 0.649, 5.262], [8.171, 9.343, 9.811], [1.339, 5.787, 16.647], [6.734, 9.429, 7.644], [9.28, 9.691, 7.459], [1.032, 0.646, 7.33], [7.82, 3.076, 10.304], [1.482, 5.583, 11.551], [10.159, 10.161, 11.226], [10.432, 10.447, 5.161], [4.257, 4.004, 6.074], [7.65, 10.196, 12.235], [6.954, 4.663, 12.136], [1.166, 9.553, 10.971], [9.391, 2.41, 15.873], [0.467, 5.274, 8.472], [6.076, 0.074, 11.94], [8.767, 7.9, 11.99], [2.11, 9.915, 12.212], [6.55, 6.152, 5.957], [5.854, 9.322, 26.144], [8.32, 7.903, 24.801], [3.305, 9.446, 26.257], [1.707, 9.572, 22.601], [7.005, 5.993, 22.72], [0.57, 0.813, 24.225], [5.946, 0.861, 22.068], [0.328, 9.473, 26.3], [10.156, 0.899, 25.947], [8.823, 8.052, 15.804], [0.551, 7.767, 24.202], [3.758, 2.358, 14.814], [9.923, 4.236, 25.814], [0.678, 9.275, 20.382], [6.973, 2.733, 21.854], [4.442, 6.058, 21.94], [9.911, 1.042, 20.17], [0.623, 4.285, 24.23], [3.416, 6.103, 26.185], [8.344, 4.051, 24.63], [8.466, 2.454, 20.416], [0.92, 2.562, 26.094], [8.789, 5.928, 26.275], [7.076, 9.507, 24.574], [1.922, 4.672, 15.589], [6.294, 6.224, 17.768], [9.697, 6.073, 22.552], [5.593, 4.599, 18.749], [5.884, 0.847, 24.338], [5.061, 8.102, 22.056], [4.559, 7.785, 25.696], [2.249, 2.558, 24.568], [0.433, 0.729, 22.022], [3.072, 7.812, 24.281], [1.961, 9.509, 24.651], [3.124, 7.914, 21.077], [4.611, 0.599, 25.948], [2.894, 2.699, 20.964], [9.73, 2.485, 22.168], [9.981, 7.578, 25.852], [0.729, 5.988, 26.156], [5.63, 7.84, 24.008], [3.15, 4.35, 24.34], [5.778, 4.378, 24.181], [6.137, 1.289, 26.956], [8.192, 6.169, 21.118], [1.756, 5.961, 22.472], [9.007, 2.508, 26.656], [7.285, 5.877, 24.758], [10.714, 4.307, 22.231], [8.395, 0.418, 25.226], [1.751, 2.621, 22.567], [4.679, 4.486, 25.85], [8.963, 9.774, 20.222], [4.113, 4.126, 20.128], [6.663, 9.532, 22.602], [4.482, 2.441, 22.142], [3.836, 2.563, 26.019], [1.769, 7.269, 16.087], [2.244, 2.22, 17.199], [9.279, 4.442, 20.712], [5.908, 6.315, 26.132], [3.089, 0.694, 24.427], [2.043, 6.013, 24.587], [10.505, 5.076, 19.039], [9.526, 9.933, 22.284], [6.368, 3.842, 26.636], [4.426, 10.071, 21.508], [2.661, 9.624, 20.175], [10.267, 5.817, 16.999], [0.394, 7.823, 21.949], [7.197, 2.356, 25.716], [4.279, 6.508, 19.045], [8.233, 6.685, 17.216], [6.262, 2.575, 14.161], [0.828, 6.603, 20.212], [5.62, 4.356, 22.132], [1.447, 4.122, 20.484], [9.531, 0.965, 14.308], [8.779, 6.202, 19.034], [9.459, 4.517, 11.934], [7.524, 6.587, 13.999], [6.697, 2.388, 16.09], [7.844, -0.066, 15.362], [7.359, 0.583, 20.551], [2.829, 5.954, 20.544], [6.952, 3.079, 18.721], [5.503, 7.929, 18.647], [6.28, 7.82, 20.348], [2.729, 0.81, 13.438], [10.33, -0.043, 16.205], [5.7, 4.578, 14.232], [3.073, 3.306, 16.18], [6.578, 5.043, 20.425], [0.95, 1.422, 13.899], [4.495, 9.341, 19.037], [2.156, 1.022, 20.428], [2.897, 9.941, 15.16], [4.436, 3.918, 17.138], [2.76, 8.768, 16.476], [9.107, 7.72, 13.876], [6.868, 8.578, 17.643], [0.958, 7.967, 10.91], [9.176, 8.872, 18.333], [9.81, 9.401, 13.82], [10.422, 6.656, 13.947], [2.22, 9.442, 18.012], [1.912, 5.309, 18.092], [5.459, 0.882, 13.21], [9.016, 7.942, 21.044], [8.768, 9.977, 16.848], [8.19, 2.944, 17.093], [4.355, 8.124, 16.771], [8.297, 0.928, 17.833]]}, "run_times": ["melt and quench of 2 cells with the learned potential PET-MAD, 64 runs (186 atoms): 4,592 to 6,851 s each on 4 vCPUs (AMD EPYC).", "r²SCAN relaxation, 128 runs (186 atoms): 148 to 1,033 s each on 16 vCPUs (AMD EPYC, Intel Xeon).", "HSE06 single point, 4 runs (186 atoms): 611 to 1,264 s each on 16 vCPUs (AMD EPYC, Intel Xeon)."]}